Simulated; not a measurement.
{"formula": "Ti3Mn2Co", "space_group": "P4/mmm", "property": "magnetic ground state among collinear orders", "method": {"name": "r²SCAN", "program": "dft", "known_error": "On metals of V to Ni other than oxides and halides in our tests, it told rightly whether a magnet has a net moment or is an antiferromagnet in 82 of 96, made strong magnets' net moments 14% too large on average, and gave moments to 13 of 22 that have no magnetic order. Its competing phases and elements may have used any of our builds. Put on one zero, their energies agreed within 0.13 meV per atom in nine of ten, but about one magnetic run in fifty ended in another state."}, "notes": ["The moments are spins alone, and a site's is that within a sphere whose radius is about 0.4 of its atom's shortest bond.", "A label such as Ti1 counts that element's sites, in the structure's order.", "Moments that are too large can reverse the polarisation's sign, as they do in iron.", "r²SCAN puts the magnetic metals Cr, Fe and Co too low in energy beside many of their compounds, so one that has been made can seem unstable, most of all where that element is among its competing phases.", "In our tests r²SCAN made most magnetic metals' net moments too large, a few by over half. A weak moment can be several times too large, and even a large one may not be real."], "caution": "Some of these results are doubtful; see the notes after them.", "values": {"magnetic_order": "ferrimagnetic", "kind_of_order_is_decided_in_this_method": false, "net_moment_μB_per_formula_unit": 0.61, "magnetisation_T": 0.089, "site_moments_μB": {"Ti1": -0.56, "Ti2": -0.19, "Mn": 1.35, "Co": -1.02}, "spin_polarisation_at_fermi_level_percent": -73, "list_of_orders": [{"order": "the ground state's order (spins opposed in all of the Mn–Ti2 pairs at 2.56 Å, all of the Mn–Ti1 pairs at 2.59 Å, none of the Co–Ti2 pairs at 2.59 Å, none of the Mn–Mn pairs at 2.98 Å, none of the Co–Co pairs at 2.98 Å and none of the Mn–Mn pairs at 3.01 Å)", "energy_meV_per_magnetic_atom": -0.8}, {"order": "Mn and Co opposed to Ti (spins opposed in all of the Mn–Ti2 pairs at 2.56 Å, all of the Mn–Ti1 pairs at 2.59 Å, all of the Co–Ti2 pairs at 2.59 Å, none of the Mn–Mn pairs at 2.98 Å, none of the Co–Co pairs at 2.98 Å and none of the Mn–Mn pairs at 3.01 Å) (0.5 μB on Ti)", "energy_meV_per_magnetic_atom": 0}, {"order": "spins opposed in all of the Mn–Ti2 pairs at 2.56 Å, all of the Co–Ti2 pairs at 2.59 Å, none of the Mn–Mn pairs at 2.98 Å, none of the Co–Co pairs at 2.98 Å and all of the Mn–Mn pairs at 3.01 Å (0.3 μB on only 1/3 of the Ti and 0.7 to 1.0 μB on Mn)", "energy_meV_per_magnetic_atom": 36}]}, "structure": {"cell": {"a": 2.981, "c": 8.93}, "sites": [["Ti", "1a", 0, 0, 0], ["Ti", "2g", 0, 0, 0.332], ["Mn", "2h", 0.5, 0.5, 0.1691], ["Co", "1d", 0.5, 0.5, 0.5]], "relaxed_in": "r²SCAN", "starting_structure": "a calculated one from the Alexandria database"}, "ground_state": {"method": "r²SCAN", "program": "dft", "energy_above_hull_meV_per_atom": 13}, "notes_on_the_results": {"notes": ["By their coarse meshes of k-points, the list's energies can be several meV off.", "The polarisation is averaged over about 0.1 eV, and is negative since it favours the minority spin.", "The magnetic order is undecided, since the lowest states are too close to rank with confidence. One of them has a net moment of 1.2 μB per formula unit, and the values are for another. Spins are opposed in all of the Co–Mn pairs at 2.96 Å and in none of the Co–Co pairs at 2.98 Å.", "This is the lowest state found from 44 collinear starts. The list's distances and energies, per Mn or Co atom, are from rougher runs with fewer k-points, on the structure relaxed from parallel spins. With the two compared states relaxed and with the full k-points, this state lies 0.9 meV per Mn or Co atom below the state that parallel spins led to. Some spins of a parallel start turned over by themselves, so there is no relaxed parallel state to compare with. The list leaves out further states, from +58 up."]}}